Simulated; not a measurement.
{"formula": "SrAuSn", "space_group": "C2/m", "property": "Mössbauer parameters", "of": {"nucleus": "197Au"}, "method": {"name": "r²SCAN", "program": "dft", "known_error": "Those of linear gold(I) were 11 to 38% too small, and those of square-planar gold(III) up to 1.9 mm/s off, most of all where the measured one is near zero."}, "notes": ["Spin–orbit coupling is left out, which can move the gradients at and beside Au and Sn. In our tests it moved some heavy elements' by next to nothing, and Bi's in Bi₂Se₃ by over half.", "The line was fitted to shifts from −1.47 to +2.45 mm/s, so one outside that range may be further off."], "values": {"sites": {"Au": {"isomer_shift_mm_per_s": null, "quadrupole_splitting_mm_per_s": 1.79, "Vzz_1e21_V_per_m2": 16.6, "asymmetry": 0.32, "Vzz_axis": "towards a neighbouring Sn"}}}, "structure": {"cell": {"a": 11.39, "b": 4.749, "c": 7.882, "beta": 131.54}, "sites": [["Sr", "4i", 0.0523, 0, 0.3158], ["Au", "4i", 0.3347, 0, 0.2876], ["Sn", "4i", 0.3353, 0, 0.9053]], "relaxed_in": "r²SCAN", "starting_structure": "a calculated one from the Alexandria database"}, "ground_state": {"method": "r²SCAN", "program": "dft", "energy_above_hull_meV_per_atom": 66, "magnetic_order": "none"}, "notes_on_the_results": {"notes": ["The parameters are for atoms at rest. Velocities are for the γ ray of 77.3 keV. The splitting has the sign of eQVzz, for the ground level's tabulated quadrupole moment Q of +547 mb (Stone, IAEA, INDC(NDS)-0833, 2021).", "At Au the isomer shift comes out as +3.66 mm/s.", "By Löwdin's projections in the DFT code, Au's d orbitals hold 9.64 electrons, and dxy + dx²−y² − (dxz + dyz)/2 − dz² is −0.01, with z along the axis of Vzz. These counts move charge from anions to cations, so they compare only between sites with like neighbours, and to about 0.03 electron. A positive imbalance makes Vzz more positive, but uneven p orbitals, which aren't counted, often outweigh it.", "The isomer shift is against a source in Pt, from the density at the nucleus by a straight line that is fitted to the measured shifts of 12 sites. It misses those by nearly a fifth of their range, so the shift isn't given as a value.", "The remaining notes are on the crystal's structure and ground state.", "The crystal lies 66 meV per atom above another structure of this formula, a measured one (COD 1510302) in space group Pnma."]}, "run_times": {"this_property": ["r²SCAN single point with electric field gradients (6 atoms, 2,592 k-points): 64 s on 16 vCPUs (Intel Xeon).", "r²SCAN single point with electric field gradients on a coarser k-mesh as a check (6 atoms, 1,215 k-points): 88 s on 4 vCPUs (Intel Xeon).", "r²SCAN single point (6 atoms, 576 k-points): 51 s on 4 vCPUs (Intel Xeon).", "Together these used 26 vCPU-minutes."]}}